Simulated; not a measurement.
{"formula": "SmRh", "space_group": "Pm-3m", "property": "orbital make-up of the electronic states", "method": {"name": "r²SCAN, with Löwdin's projections of the states", "program": "our DFT code", "known_error": "In our tests on 61 crystals, our DFT code and VASP agreed within 0.05 eV on a centre and 1 point on a share nine times in ten, but another choice of orbitals often changes a share by 10 to 60% of itself, and typically moves a centre by 0.1 eV, or by 0.3 for an early metal's d and 0.7 for a metal's p."}, "notes": ["Our DFT code projects the states on free atoms' orbitals, made orthogonal by Löwdin's method, and our own script averages over energy, so counts and shares are approximate.", "A shell's centre is the mean energy of the middle 80% of its filled states, over all its element's atoms, and its marks are the means around their 10% and 90% points. Its count includes its share of the bonds, so a formally empty shell has one too.", "Energies are from the Fermi level, and states are counted down to −12 eV, or −17 for Sm 5d. A shell may have gaps between its marks, so its centre is a mean and needn't be a level. Weight in a distant band can pull a mark far out, and the centre too.", "Densities of states are of both spins, and are converged to about 5%, except beside narrow peaks and in dips. Those at the Fermi level are averaged over about 0.1 eV, so beside a steep edge they take in its tail.", "The rest of the states lies in shells that aren't named, such as most elements' outer s, or in no orbital, as between the atoms. Most metals' empty p shells aren't projected on, so their neighbours' counts and shares take in part of that weight.", "The d shell of Sm is wide enough to take in part of the neighbours' states, so its weight in the filled states and at the Fermi level can be too high.", "The remaining notes are on the crystal's structure and ground state.", "A real form can lie above another if it is made at high pressure or temperature. DFT can also misrank two forms, as r²SCAN puts rutile above anatase, and hcp Co above bcc.", "Sm is calculated as trivalent, with its 4f electrons held in the core, so their moment and levels are left out. Its PAW file is pslibrary's, regenerated with an added f projector that was set by agreement with VASP."], "structure": {"cell": {"a": 3.477}, "sites": [["Sm", "1a", 0, 0, 0], ["Rh", "1b", 0.5, 0.5, 0.5]], "relaxed_in": "r²SCAN", "starting_structure": "a measured one from the Crystallography Open Database"}, "values": {"filled_shells": {"Sm 5d": {"electrons_per_atom": 2.1, "centre_eV": -2.47, "lower_mark_eV": -3.6, "upper_mark_eV": -0.7}, "Rh 4d": {"electrons_per_atom": 8.4, "centre_eV": -2.27, "lower_mark_eV": -3.3, "upper_mark_eV": -1.2}}, "states_at_the_fermi_level_per_eV_per_atom": 0.57, "mean_states_per_eV_per_atom_in_ranges_from_the_fermi_level": {"−1.5 to 0 eV": 0.63, "−0.3 to 0 eV": 0.51, "0 to 0.3 eV": 0.33, "0 to 1.5 eV": 0.64}, "shares_at_the_fermi_level_percent": {"Rh 4d": 55, "Sm 5d": 31, "the rest": 14}, "states_at_the_fermi_level_per_eV_per_atom_of_its_element": {"Sm 5d": 0.35, "Rh 4d": 0.64}}, "ground_state": {"method": "r²SCAN", "program": "our DFT code", "energy_above_hull_meV_per_atom": 8, "magnetic_order_without_4f_moments": "none"}, "notes_on_the_results": {"notes": ["Within 1.5 eV of the Fermi level the density of states, per eV and atom and averaged over about 0.1 eV, is highest (1.83) at the lower end of that range. Within 1.5 eV of the Fermi level it is lowest (0.30) at +0.15 eV.", "The remaining notes are on the crystal's structure and ground state.", "The crystal lies 8 meV per atom above another structure of this formula, one built by analogy with a form of CeRh, in space group Cmcm."]}, "run_times": {"this_property": ["Our DFT code, r²SCAN single point with density of states (2 atoms, 10×10×10 k-mesh, 19×19×19 k-mesh for the density of states): 7 s on 4 vCPUs (AMD EPYC)."]}}